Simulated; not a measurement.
{"property": "hyperfine couplings of a paramagnetic defect, as ESR and ENDOR would see them", "host": "wurtzite ZnO", "formula": "ZnO", "defect": "Ru on a site of Zn", "symbol": "Ru_Zn", "charge": 3, "spin_S": "1/2", "method": "Every coupling is calculated by DFT, and not measured, in the plane-wave PAW program VASP 6.6.1 (a patched build), with the tensors as in Szász, Hornos, Marsman and Gali (Phys. Rev. B 88, 075202). Each is under its method's name: the screened hybrid HSE06; DD-PBE0, an unscreened hybrid with a share of 1/ε∞ = 0.229 of exact exchange (with ε∞ from r²SCAN in our DFT code); the meta-GGA r²SCAN; or the GGA PBEsol. With less exact exchange a trapped carrier tends to spread further. The cell has 140 sites, on r²SCAN's lattice from our DFT code, with the Γ point alone, a cutoff of 400 eV and the PAW files O, Ru_sv_GW and Zn_GW. The starting structure and the spin came from an earlier search over sites, shapes and spins, in r²SCAN and HSE06 in our DFT code. HSE06 relaxed it at that spin, aiming at forces under 0.05 eV/Å. Each method was then made self-consistent at that one structure and spin, from HSE06's orbitals. To show the one k-point's error, which is probably smaller in the hybrids, PBEsol was also run on a 2×2×2 Monkhorst–Pack mesh. The contact term includes VASP's perturbative term for the core's polarisation at O and Ru, which VASP finds with a GGA's potential in every method. It leaves out the frozen core's polarisation at Zn. The calculation is scalar-relativistic, with no spin–orbit coupling, and so has no g shift and no orbital term. It has no vibrations either. Nuclear spins, moments and abundances are from EasySpin's table, after Stone (IAEA INDC(NDS)-0658 and 0650). For Zn the quadrupole moment is from Stone's later table (INDC(NDS)-0833).", "lab_check": "For transition-metal guests' own nuclei, the method missed its check against 28 measured couplings: HSE06's median error in a coupling's size was 39%, with 8 within 30%. DD-PBE0's was 39%, r²SCAN's 51% and PBEsol's 48%. Even the 16 d³ and d⁵ ions of V to Fe, which have little orbital moment, were all too small in size in HSE06, by 30 to 57%. The 5 d⁷ and d⁸ ions of Co, Ni and Cu, whose orbital term is left out, were all too large, by 15 to 216%. For nuclei other than transition-metal guests' own, the method passed its check against 73 measured couplings of 45 centres: HSE06's median error in a coupling's size was 7%, with 65 within 30%. DD-PBE0's was 7%, r²SCAN's 10% and PBEsol's 19%. HSE06's median error in 16 measured quadrupole couplings' sizes was 8%, and 58 of 71 centres had the point group of their source's model. Signs weren't checked, and many of the measured values were read from abstracts or from others' tables. Another 8 measured centres have no finished calculation.", "known_error": "In tests in HSE06 on a few centres, the largest coupling of the atom with the most spin changed by up to 7% in a cell twice as large (5 centres, in SiC, AlN, Si₃N₄ and HfO₂), by up to 3% with a higher cutoff and finer grids (9 centres), and by under 1% when relaxed further (10). In the first two of those tests, weaker couplings changed by up to 11% and 6%. All of those were at the Γ point. For five more centres in smaller cells of InGaZnO₄, In₂O₃ and ZnO, three of them at a mean-value point, the higher cutoff and finer grids changed none by over 4%. In narrower gaps the spin reaches further, and the errors are larger: for Se⁺ in Si, in PBEsol, 512 sites on a mesh changed the nearest Si's coupling by about 20%, and a weaker one by over a factor of two. Each PAW file was tested on a few small radicals or free ions, against all-electron X2C in PySCF in the same functional, with the coupling's operator by our own code. Each isotope below has VASP's error in a for the worst test with s-like spin, and for the worst with pure p or d spin, whose a comes from polarisation alone, where there was such a test. Those errors are percentages of the all-electron HSE06 value, and a positive one lies on the side away from zero. With p or d spin, much of r²SCAN's and PBEsol's difference from HSE06 in a is this error in the core's treatment, so b and the atoms' spins compare the functionals more fairly. The field gradients weren't tested in that way. Quadrupole couplings of B, Zn, Ga, Ge and In may be somewhat off. Searching 47 defects again, with three times the random moves, found a state that was over 0.1 eV lower at 5 of their 154 stable charges (3%), all in oxides.", "definitions": "Couplings are for H = S·A·I, with the state's whole spin S, and include the sign of the isotope's magnetic moment. The isotropic part a is the contact term. The axial part b is half of the dipolar principal value of largest size, so an axial tensor has a + 2b along its axis and a − b across it. At g = 2, 28.0 MHz splits a line by 1 mT. Vzz is the electric field gradient's principal value of largest size, and η is |Vxx − Vyy|/|Vzz|. In the methods other than HSE06, b and Vzz are from the principal values whose axes lie nearest to HSE06's. An atom's spin is the net spin, in electrons, of all the space that is nearer to it than to any other atom, so a vacancy's is shared among its neighbours. The parts by angular momentum are those within its PAW sphere, which misses much of a diffuse orbital and can take in some of a neighbour's. Places are in Å from the defect's middle. They and the axes are in the Cartesian frame of the primitive cell below. A small v is a vacancy.", "notes": ["Spin lies in the d shell of Ru. Except in high-spin d⁵ and octahedral d³, the missing orbital term can change its couplings by up to a factor of three, or even their sign.", "The quadrupole coupling of Ru may be somewhat off, through its PAW file."], "structure_in_HSE06": {"in_words": "One Ru lies 0.33 Å from a 4-fold site of Zn, with 5 O at 1.77 to 2.08 Å. Of the host's other atoms, these have drawn apart: O–Zn from 1.98 to 3.30 Å.", "atoms_as_element_x_y_z_spin": ["Ru 0.00 0.00 0.00 0.72", "O 0.00 1.76 -0.12 0.15", "O -1.55 -0.97 -0.18 0.01", "O 1.55 -0.97 -0.18 0.01", "O 0.00 -0.06 2.00 0.05", "O 0.00 -0.03 -2.08 0.00"]}, "spin_on_all_atoms_by_element": {"HSE06": {"O": 0.26, "Ru": 0.72, "Zn": 0.02}, "DD-PBE0": {"O": 0.26, "Ru": 0.71, "Zn": 0.02}, "r²SCAN": {"O": 0.29, "Ru": 0.67, "Zn": 0.03}, "PBEsol": {"O": 0.34, "Ru": 0.61, "Zn": 0.05}, "PBEsol on the mesh": {"O": 0.34, "Ru": 0.61, "Zn": 0.05}}, "isotopes": {"¹⁰¹Ru": {"I": "5/2", "γ/2π_MHz/T": -2.195, "Q_barn": 0.46, "natural_abundance_percent": 17.06, "tests_on_radicals": {"with pure d spin": {"all_electron_a_in_HSE06_MHz": 149, "VASP's_error_percent": {"HSE06": 1, "r²SCAN": 4, "PBEsol": 0}}}}, "¹⁷O": {"I": "5/2", "γ/2π_MHz/T": -5.774, "Q_barn": -0.0256, "natural_abundance_percent": 0.038, "tests_on_radicals": {"with s-like spin": {"all_electron_a_in_HSE06_MHz": -275, "VASP's_error_percent": {"HSE06": 3, "r²SCAN": 15, "PBEsol": 6}}, "with pure p spin": {"all_electron_a_in_HSE06_MHz": -58.8, "VASP's_error_percent": {"HSE06": 5, "r²SCAN": 69, "PBEsol": 19}}, "VASP's_error_in_b_in_HSE06_percent": 2}}, "⁶⁷Zn": {"I": "5/2", "γ/2π_MHz/T": 2.669, "Q_barn": 0.122, "natural_abundance_percent": 4.1, "tests_on_radicals": {"with s-like spin": {"all_electron_a_in_HSE06_MHz": 577, "VASP's_error_percent": {"HSE06": -2, "r²SCAN": -1, "PBEsol": 0}}, "VASP's_error_in_b_in_HSE06_percent": 3}}}, "about_the_shells": "No symmetry was imposed on the runs. The approximate point group has those of the crystal's operations that keep the nearby atoms within 0.07 Å (0.2 Å in a flexible network, if its bonds match), and the main spins and their couplings within 15%, in HSE06 or on a mesh if one was run. Spins and tensors are averaged over it, since the supercell and its k-point often have less symmetry than the defect. Where they split like nuclei by more than that, the group found is too low. A shell is the nuclei of one element that lie about as far from the defect's middle and whose principal values match within about 5% of the largest, by symmetry or by chance. Its values are their mean, and its place, neighbours and axis are those of one of them. Only the defect's own atoms, those with the most spin and the most strongly coupled are given, and none that lies nearly as close to the defect's image in the next cell. The values are for one frozen structure, whose spin can be gathered on fewer atoms than ESR finds. A real centre that hops or tunnels between like distortions shows their average, and one on another of the host's sites may differ.", "approximate_point_group": "Cs", "shells": [{"nucleus": "¹⁰¹Ru", "count": 1, "role": "the defect's own and the one with the most spin in HSE06", "place_Å": "0.00 0.00 0.00", "neighbours": "5 O at 1.77 to 2.08 Å", "spin_on_each_atom": {"HSE06": 0.718, "DD-PBE0": 0.712, "r²SCAN": 0.674, "PBEsol": 0.612, "PBEsol on the mesh": 0.611}, "spin_in_its_sphere_in_HSE06": {"s": 0.003, "p": -0.001, "d": 0.705}, "isotropic_a_MHz": {"HSE06": 67.9, "DD-PBE0": 68.9, "r²SCAN": 66.1, "PBEsol": 42.8, "PBEsol on the mesh": 42.6}, "core's_part_of_a_in_HSE06_MHz": 20.8, "axial_b_MHz": {"HSE06": 33.5, "DD-PBE0": 33.2, "r²SCAN": 29.4, "PBEsol": 29.2, "PBEsol on the mesh": 29.1}, "principal_values_in_HSE06_MHz": [135, 51.6, 17.2], "axis_of_b_in_HSE06": "1.00 0.00 0.00", "quadrupole_coupling_eQVzz/h_MHz": {"HSE06": -289, "DD-PBE0": -286, "r²SCAN": -253, "PBEsol": -251, "PBEsol on the mesh": -253}, "η_in_HSE06": 0.89}, {"nucleus": "¹⁷O", "count": 1, "place_Å": "0.00 1.76 -0.12", "from_the_nearest_atom_with_the_most_spin_Å": 1.77, "neighbours": "1 Ru at 1.77 Å and 2 Zn at 2.17 Å", "spin_on_each_atom": {"HSE06": 0.153, "DD-PBE0": 0.153, "r²SCAN": 0.152, "PBEsol": 0.156, "PBEsol on the mesh": 0.156}, "spin_in_its_sphere_in_HSE06": {"s": 0.002, "p": 0.121}, "isotropic_a_MHz": {"HSE06": -12.9, "DD-PBE0": -12.2, "r²SCAN": -20.1, "PBEsol": -5.89, "PBEsol on the mesh": -5.87}, "core's_part_of_a_in_HSE06_MHz": 21.6, "axial_b_MHz": {"HSE06": -27.7, "DD-PBE0": -27.7, "r²SCAN": -25.9, "PBEsol": -25.4, "PBEsol on the mesh": -25.4}, "principal_values_in_HSE06_MHz": [-68.4, 16.3, 13.3], "axis_of_b_in_HSE06": "0.00 0.07 1.00", "quadrupole_coupling_eQVzz/h_MHz": {"HSE06": -4.44, "DD-PBE0": -4.38, "r²SCAN": -4.06, "PBEsol": -3.54, "PBEsol on the mesh": -3.52}, "η_in_HSE06": 0.92}, {"nucleus": "¹⁷O", "count": 1, "place_Å": "0.00 -0.06 2.00", "from_the_nearest_atom_with_the_most_spin_Å": 2.01, "neighbours": "1 Ru at 2.01 Å and 3 Zn at 2.06 to 2.08 Å", "spin_on_each_atom": {"HSE06": 0.049, "DD-PBE0": 0.049, "r²SCAN": 0.055, "PBEsol": 0.058, "PBEsol on the mesh": 0.058}, "spin_in_its_sphere_in_HSE06": {"s": 0.001, "p": 0.037}, "isotropic_a_MHz": {"HSE06": -4.02, "DD-PBE0": -3.81, "r²SCAN": -8.55, "PBEsol": -2.63, "PBEsol on the mesh": -2.68}, "core's_part_of_a_in_HSE06_MHz": 6.4, "axial_b_MHz": {"HSE06": -9.5, "DD-PBE0": -9.51, "r²SCAN": -9.84, "PBEsol": -9.68, "PBEsol on the mesh": -9.69}, "principal_values_in_HSE06_MHz": [-23.0, 5.94, 5.0], "axis_of_b_in_HSE06": "0.00 1.00 0.10", "quadrupole_coupling_eQVzz/h_MHz": {"HSE06": -3.98, "DD-PBE0": -3.92, "r²SCAN": -3.55, "PBEsol": -3.24, "PBEsol on the mesh": -3.2}, "η_in_HSE06": 0.52}, {"nucleus": "¹⁷O", "count": 2, "place_Å": "1.55 -0.97 -0.18", "from_the_nearest_atom_with_the_most_spin_Å": 1.84, "neighbours": "1 Ru at 1.84 Å and 3 Zn at 2.12 to 2.17 Å", "spin_on_each_atom": {"HSE06": 0.013, "DD-PBE0": 0.014, "r²SCAN": 0.018, "PBEsol": 0.027, "PBEsol on the mesh": 0.027}, "spin_in_its_sphere_in_HSE06": {"p": 0.004}, "isotropic_a_MHz": {"HSE06": -2.65, "DD-PBE0": -2.62, "r²SCAN": -4.61, "PBEsol": -2.12, "PBEsol on the mesh": -2.1}, "core's_part_of_a_in_HSE06_MHz": 0.97, "axial_b_MHz": {"HSE06": -6.92, "DD-PBE0": -6.89, "r²SCAN": -6.81, "PBEsol": -6.52, "PBEsol on the mesh": -6.48}, "principal_values_in_HSE06_MHz": [-16.5, 6.21, 2.33], "axis_of_b_in_HSE06": "0.27 0.29 0.92", "quadrupole_coupling_eQVzz/h_MHz": {"HSE06": 6.5, "DD-PBE0": 6.46, "r²SCAN": 6.16, "PBEsol": 5.75, "PBEsol on the mesh": 5.74}, "η_in_HSE06": 0.8}, {"nucleus": "⁶⁷Zn", "count": 1, "place_Å": "0.00 1.88 -2.49", "from_the_nearest_atom_with_the_most_spin_Å": 3.12, "neighbours": "3 O at 1.89 to 1.96 Å", "spin_on_each_atom": {"HSE06": 0.008, "DD-PBE0": 0.008, "r²SCAN": 0.01, "PBEsol": 0.013, "PBEsol on the mesh": 0.013}, "spin_in_its_sphere_in_HSE06": {"s": 0.002, "p": 0.003, "d": 0.003}, "isotropic_a_MHz": {"HSE06": 6.19, "DD-PBE0": 6.35, "r²SCAN": 7.32, "PBEsol": 9.78, "PBEsol on the mesh": 9.61}, "axial_b_MHz": {"HSE06": 0.63, "DD-PBE0": 0.64, "r²SCAN": 0.64, "PBEsol": 0.75, "PBEsol on the mesh": 0.74}, "principal_values_in_HSE06_MHz": [7.45, 5.9, 5.23], "axis_of_b_in_HSE06": "0.00 -0.39 0.92", "quadrupole_coupling_eQVzz/h_MHz": {"HSE06": 44.2, "DD-PBE0": 44.2, "r²SCAN": 43.4, "PBEsol": 43.1, "PBEsol on the mesh": 42.9}, "η_in_HSE06": 0.22}, {"nucleus": "¹⁷O", "count": 1, "place_Å": "0.00 -0.04 -2.08", "from_the_nearest_atom_with_the_most_spin_Å": 2.08, "neighbours": "3 Zn at 1.96 to 1.99 Å and 1 Ru at 2.08 Å", "spin_on_each_atom": {"HSE06": 0.004, "DD-PBE0": 0.004, "r²SCAN": 0.007, "PBEsol": 0.007, "PBEsol on the mesh": 0.007}, "spin_in_its_sphere_in_HSE06": {"p": -0.003}, "isotropic_a_MHz": {"HSE06": 3.44, "DD-PBE0": 3.29, "r²SCAN": 1.42, "PBEsol": 1.94, "PBEsol on the mesh": 1.88}, "core's_part_of_a_in_HSE06_MHz": -0.42, "axial_b_MHz": {"HSE06": -1.75, "DD-PBE0": -1.72, "r²SCAN": -1.6, "PBEsol": -1.46, "PBEsol on the mesh": -1.5}, "principal_values_in_HSE06_MHz": [6.17, 4.21, -0.07], "axis_of_b_in_HSE06": "0.00 0.96 -0.28", "quadrupole_coupling_eQVzz/h_MHz": {"HSE06": -2.24, "DD-PBE0": -2.18, "r²SCAN": -1.93, "PBEsol": -1.7, "PBEsol on the mesh": -1.7}, "η_in_HSE06": 0.42}, {"nucleus": "¹⁷O", "count": 2, "place_Å": "-1.62 2.75 2.34", "from_the_nearest_atom_with_the_most_spin_Å": 3.95, "neighbours": "4 Zn at 1.93 to 1.99 Å", "spin_on_each_atom": {"HSE06": 0.006, "DD-PBE0": 0.006, "r²SCAN": 0.009, "PBEsol": 0.011, "PBEsol on the mesh": 0.011}, "spin_in_its_sphere_in_HSE06": {"p": 0.005}, "isotropic_a_MHz": {"HSE06": -2.85, "DD-PBE0": -2.9, "r²SCAN": -3.86, "PBEsol": -3.99, "PBEsol on the mesh": -4.0}, "core's_part_of_a_in_HSE06_MHz": 0.88, "axial_b_MHz": {"HSE06": -1.26, "DD-PBE0": -1.29, "r²SCAN": -1.62, "PBEsol": -1.94, "PBEsol on the mesh": -1.92}, "principal_values_in_HSE06_MHz": [-5.36, -1.62, -1.57], "axis_of_b_in_HSE06": "-0.58 0.56 0.59", "quadrupole_coupling_eQVzz/h_MHz": {"HSE06": 0.4, "DD-PBE0": 0.4, "r²SCAN": 0.41, "PBEsol": 0.43, "PBEsol on the mesh": 0.4}, "η_in_HSE06": 0.87}, {"nucleus": "⁶⁷Zn", "count": 1, "place_Å": "0.00 1.81 2.90", "from_the_nearest_atom_with_the_most_spin_Å": 3.42, "neighbours": "4 O at 1.96 to 2.08 Å", "spin_on_each_atom": {"HSE06": 0.006, "DD-PBE0": 0.006, "r²SCAN": 0.008, "PBEsol": 0.011, "PBEsol on the mesh": 0.011}, "spin_in_its_sphere_in_HSE06": {"s": 0.001, "p": 0.003, "d": 0.002}, "isotropic_a_MHz": {"HSE06": 3.19, "DD-PBE0": 3.41, "r²SCAN": 4.94, "PBEsol": 7.1, "PBEsol on the mesh": 6.91}, "axial_b_MHz": {"HSE06": 0.83, "DD-PBE0": 0.86, "r²SCAN": 1.09, "PBEsol": 1.26, "PBEsol on the mesh": 1.27}, "principal_values_in_HSE06_MHz": [4.85, 2.47, 2.23], "axis_of_b_in_HSE06": "0.00 0.86 0.51", "quadrupole_coupling_eQVzz/h_MHz": {"HSE06": 11.9, "DD-PBE0": 12.0, "r²SCAN": 11.8, "PBEsol": 11.9, "PBEsol on the mesh": 11.7}, "η_in_HSE06": 0.18}], "agreement_between_methods": {"about": "Each is against HSE06. The overlap is 1 − Σ|s − s′|/Σ(|s| + |s′|) over all atoms, and is 1 where their spins are the same. The counts and the mean are over the shells above that have a principal value of 5 MHz or more in HSE06, and the mean is of the changes' sizes, in the principal value whose axis lies nearest to that of HSE06's largest. DD-PBE0 has nearly HSE06's share of exact exchange in this host, so their agreement is little test.", "DD-PBE0": {"overlap_of_the_atoms'_spins": 0.99, "shells_with_the_same_sign_of_a": "7 of 7", "same_strongest_shell": true, "mean_change_in_the_largest_principal_value_percent": 2}, "r²SCAN": {"overlap_of_the_atoms'_spins": 0.95, "shells_with_the_same_sign_of_a": "7 of 7", "same_strongest_shell": true, "mean_change_in_the_largest_principal_value_percent": 20}, "PBEsol": {"overlap_of_the_atoms'_spins": 0.89, "shells_with_the_same_sign_of_a": "7 of 7", "same_strongest_shell": true, "mean_change_in_the_largest_principal_value_percent": 27}}, "host_crystal": {"space_group": "P6_3mc", "primitive_cell_Å": ["3.2354 0.0000 0.0000", "-1.6177 2.8020 0.0000", "0.0000 0.0000 5.2115"], "supercell_matrix": [[2, 4, -1], [1, -3, -1], [-4, -3, -1]], "nearest_image_Å": 12.4}, "run_times": ["a rough start in PBEsol or PBEsol+U, an HSE06 relaxation, and the couplings in HSE06 and then in the three other methods, and in PBEsol on a mesh, in VASP (140 atoms): 10,288 s on 32 vCPUs (AMD EPYC)."]}